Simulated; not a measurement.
{"formula": "Cr2AsP", "space_group": "Pmmn", "property": "a calculation that gave no result", "of": {"calculation": "magnetocrystalline anisotropy", "settings": {"functional": "r2SCAN", "self-consistent": false}}, "method": {"name": "magnetocrystalline anisotropy, for the crystal as relaxed in r²SCAN", "program": "dft"}, "notes": ["The remaining notes are on the crystal's structure and ground state.", "r²SCAN can give a metal moments that are too large, or that the real one lacks, and can choose the wrong order.", "r²SCAN's large moments on Cr made several metals' volumes over 5% too large in our tests."], "caution": "The crystal's structure or ground state is in some doubt; see the notes after the results.", "structure": {"origin_choice": 2, "cell": {"a": 3.63, "b": 5.604, "c": 6.131}, "sites": [["Cr", "4e", 0.25, 0.001, 0.2299], ["As", "2a", 0.25, 0.25, 0.5825], ["P", "2b", 0.25, 0.75, 0.9069]], "relaxed_in": "r²SCAN", "starting_structure": "a calculated one from the Open Quantum Materials Database"}, "ground_state": {"method": "r²SCAN", "program": "dft", "energy_above_hull_meV_per_atom": 0, "magnetic_order": "antiferromagnetic"}, "notes_on_the_results": {"notes": ["The anisotropy is not settled, since the spins' response to spin–orbit coupling comes out unstable. An unstable response may be the method's fault, or the calculated collinear order may be no minimum.", "The remaining notes are on the crystal's structure and ground state.", "The crystal's relaxation moved far from the starting structure."]}, "run_times": {"this_calculation": ["r²SCAN single point with force-theorem magnetic anisotropy, stopped by an error, 3 runs (16 atoms, 192 k-points, spin-polarised): 56 s to 2.3 min each on 16 vCPUs (AMD EPYC), summing to 4.2 min."]}}